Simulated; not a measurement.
{"series": "Capture at the (+1/0) level of interstitial H, in several hosts", "what_changes": "the host", "about": "These values are gathered from the members' own records, and the series may have further members that aren't given here. A pair of members is compared in the methods that have both. The methods disagree on it if two put it in opposite orders, each by more than any stated margin, and it's otherwise too close to tell if one is within that margin. Signs are counted likewise. A percentage is null where the mean size is within the margin. Agreement between methods doesn't show that they're right.", "quantities": [{"quantity": "the level above the valence band, in eV", "methods_and_checks": ["DFT, in supercells of 120 to 224 sites, with the screened hybrid HSE06, r²SCAN with 1/ε∞ of exact exchange (DD-r²SCAN), the middle-range hybrid HISS and plain r²SCAN. Each has its own band edges and its own curves, along the line between the two charges' minima. A small v is a vacancy. HSE06's levels passed their lab check, missing 55 measured ones, mostly in Si, Ge and GaN, by 0.13 eV on average (10% of the gap), while HISS's and r²SCAN's failed it. HSE06's differences within a host missed by 0.14 eV, nearly their own mean size, its only three in oxides were about 0.4 eV too shallow, and no gate oxide or silicon nitride was checked."], "members": [{"member": "H_i in germanium", "note": "0 is never the stable charge.", "DD-r²SCAN": 0.59, "HISS": 0.9}, {"member": "H_i in SiGe, ordered as zinc blende (the real alloy is random)", "note": "0 is never the stable charge. Its own record has further notes.", "HISS": 1.06}, {"member": "H_i in silicon", "note": "0 is never the stable charge.", "HSE06": 0.95, "DD-r²SCAN": 0.87, "HISS": 1.21}, {"member": "H_i in bulk 2H-MoS₂", "note": "Its own record has further notes.", "DD-r²SCAN": 0.85, "HISS": 0.92}, {"member": "H_i in bulk 2H-WSe₂", "HSE06": 1.16, "DD-r²SCAN": 1.17, "r²SCAN": 0.99}, {"member": "H_i in bulk 2H-WS₂", "note": "Its own record has further notes.", "HSE06": 0.95}, {"member": "H_i in zinc-blende BAs", "HISS": 0.81}, {"member": "H_i in zinc-blende AlAs", "note": "0 is never the stable charge. Its own record has further notes.", "HSE06": 1.6, "DD-r²SCAN": 1.66, "HISS": 1.91, "r²SCAN": 1.31}, {"member": "H_i in zinc-blende ZnTe", "note": "0 is never the stable charge.", "HSE06": 1.6, "HISS": 1.79, "r²SCAN": 1.22}, {"member": "H_i in zinc-blende ZnSe", "note": "0 is never the stable charge. Its own record has further notes.", "DD-r²SCAN": 2.3, "HISS": 2.51, "r²SCAN": 1.78}, {"member": "H_i in 4H-SiC", "note": "0 is never the stable charge. Its own record has further notes.", "HSE06": 2.34, "DD-r²SCAN": 2.45, "HISS": 2.73, "r²SCAN": 1.89}, {"member": "H_i in zinc-blende ZnS", "note": "0 is never the stable charge. Its own record has further notes.", "HSE06": 2.73, "DD-r²SCAN": 2.88, "HISS": 3.09, "r²SCAN": 2.16}, {"member": "H_i in rutile TiO₂", "note": "Its own record has further notes.", "HSE06": 3.18, "DD-r²SCAN": 3.21, "HISS": 3.41}, {"member": "H_i in hexagonal La₂O₃", "note": "0 is never the stable charge.", "HSE06": 4.8, "DD-r²SCAN": 5.31, "HISS": 5.46, "r²SCAN": 4.03}, {"member": "H_i in monoclinic ZrO₂", "note": "0 is never the stable charge.", "HSE06": 5.05, "DD-r²SCAN": 5.47, "HISS": 5.77}, {"member": "H_i in diamond", "note": "Its own record has further notes.", "HSE06": 1.54, "DD-r²SCAN": 1.55, "HISS": 1.81}, {"member": "H_i in bulk hexagonal BN", "note": "0 is never the stable charge. Its own record has further notes.", "HSE06": 3.61, "DD-r²SCAN": 4.2, "HISS": 4.2, "r²SCAN": 2.9}, {"member": "H_i in quartz-type GeO₂", "note": "0 is never the stable charge. Its own record has further notes.", "HSE06": 5.19, "DD-r²SCAN": 6.51, "HISS": 6.07, "r²SCAN": 4.15}, {"member": "H_i in Hf₀.₅Zr₀.₅O₂ in hafnia's polar orthorhombic form, with Hf and Zr in alternate (001) planes", "note": "0 is never the stable charge.", "HSE06": 5.27, "DD-r²SCAN": 5.66, "HISS": 6.0, "r²SCAN": 4.4}, {"member": "H_i in bixbyite Y₂O₃", "note": "0 is never the stable charge.", "HSE06": 5.1, "DD-r²SCAN": 5.82, "HISS": 5.79, "r²SCAN": 4.3}, {"member": "H_i in bixbyite Sc₂O₃", "note": "0 is never the stable charge. Its own record has further notes.", "HSE06": 5.4, "DD-r²SCAN": 5.84, "HISS": 6.08, "r²SCAN": 4.4}, {"member": "H_i in monoclinic HfO₂", "note": "0 is never the stable charge. Its own record has further notes. It's outside the gap in r²SCAN.", "HSE06": 5.47, "DD-r²SCAN": 5.99, "r²SCAN": 4.6}, {"member": "H_i in cubic BN", "HSE06": 3.92, "DD-r²SCAN": 4.3, "HISS": 4.45, "r²SCAN": 3.24}, {"member": "H_i in polar orthorhombic HfO₂", "note": "0 is never the stable charge.", "HSE06": 5.49, "DD-r²SCAN": 5.93, "HISS": 6.27, "r²SCAN": 4.6}, {"member": "H_i in zircon, ZrSiO₄", "note": "0 is never the stable charge.", "HSE06": 5.82, "DD-r²SCAN": 6.43, "HISS": 6.38, "r²SCAN": 5.03}, {"member": "H_i in rock-salt MgO", "note": "0 is never the stable charge. Its own record has further notes.", "HSE06": 5.52, "DD-r²SCAN": 6.65, "HISS": 6.3, "r²SCAN": 4.54}, {"member": "H_i in θ-Al₂O₃", "note": "0 is never the stable charge.", "HSE06": 5.42, "DD-r²SCAN": 6.56, "HISS": 6.21, "r²SCAN": 4.41}, {"member": "H_i in orthorhombic Si₂N₂O", "note": "0 is never the stable charge. Its own record has further notes.", "HSE06": 4.4, "DD-r²SCAN": 5.07, "HISS": 4.82, "r²SCAN": 3.6}, {"member": "H_i in hafnon, HfSiO₄", "note": "0 is never the stable charge. Its own record has further notes.", "HSE06": 6.11, "DD-r²SCAN": 6.84, "HISS": 6.89, "r²SCAN": 5.1}, {"member": "H_i in α-quartz SiO₂", "note": "0 is never the stable charge. Its own record has further notes.", "HSE06": 5.58, "DD-r²SCAN": 7.14, "HISS": 6.27, "r²SCAN": 4.54}, {"member": "H_i in α-Al₂O₃", "note": "0 is never the stable charge. Its own record has further notes.", "HSE06": 6.07, "DD-r²SCAN": 7.11, "HISS": 6.8, "r²SCAN": 5.1}, {"member": "H_i in fluorite CaF₂", "note": "0 is never the stable charge. Its own record has further notes.", "HSE06": 6.38, "DD-r²SCAN": 8.49, "HISS": 7.12, "r²SCAN": 5.04}]}, {"quantity": "the mean of the two charges' relaxation energies, in eV", "methods_and_checks": ["DFT, in supercells of 120 to 224 sites, with the screened hybrid HSE06, r²SCAN with 1/ε∞ of exact exchange (DD-r²SCAN), the middle-range hybrid HISS and plain r²SCAN. Each has its own band edges and its own curves, along the line between the two charges' minima. A small v is a vacancy. These missed their lab check: 20 in HSE06, mostly in GaN, were too large by 0.17 eV on average (53% of their mean), as an offset and not a factor, though changes within a host were good to 28%."], "members": [{"member": "H_i in germanium", "note": "0 is never the stable charge. HSE06's rests on an extended curve."}, {"member": "H_i in SiGe, ordered as zinc blende (the real alloy is random)", "note": "0 is never the stable charge. Its own record has further notes.", "HSE06": 0.07, "DD-r²SCAN": 0.06}, {"member": "H_i in silicon", "note": "0 is never the stable charge.", "HSE06": 0.04, "r²SCAN": 0.03}, {"member": "H_i in bulk 2H-MoS₂", "note": "Its own record has further notes. DD-r²SCAN's and r²SCAN's rest on an extended curve."}, {"member": "H_i in bulk 2H-WSe₂", "note": "HSE06's, DD-r²SCAN's and r²SCAN's rest on an extended curve."}, {"member": "H_i in bulk 2H-WS₂", "note": "Its own record has further notes. HSE06's, DD-r²SCAN's, HISS's and r²SCAN's rest on an extended curve."}, {"member": "H_i in zinc-blende BAs"}, {"member": "H_i in zinc-blende AlAs", "note": "0 is never the stable charge. Its own record has further notes. In HSE06, HISS and r²SCAN the relaxation energy of H_i(0) is from a calculated point that the curves leave out, where the carrier has partly spread.", "HSE06": 1.06, "HISS": 1.2}, {"member": "H_i in zinc-blende ZnTe", "note": "0 is never the stable charge.", "HISS": 0.81}, {"member": "H_i in zinc-blende ZnSe", "note": "0 is never the stable charge. Its own record has further notes. HSE06's, DD-r²SCAN's, HISS's and r²SCAN's rest on an extended curve."}, {"member": "H_i in 4H-SiC", "note": "0 is never the stable charge. Its own record has further notes. HSE06's, DD-r²SCAN's, HISS's and r²SCAN's rest on an extended curve.", "DD-r²SCAN": 2.13}, {"member": "H_i in zinc-blende ZnS", "note": "0 is never the stable charge. Its own record has further notes. HSE06's, DD-r²SCAN's, HISS's and r²SCAN's rest on an extended curve.", "DD-r²SCAN": 2.39, "HISS": 2.56}, {"member": "H_i in rutile TiO₂", "note": "Its own record has further notes. HSE06's, DD-r²SCAN's and HISS's rest on an extended curve.", "HSE06": 0.93, "DD-r²SCAN": 0.85, "HISS": 1.19}, {"member": "H_i in hexagonal La₂O₃", "note": "0 is never the stable charge. HSE06's, DD-r²SCAN's, HISS's and r²SCAN's rest on an extended curve.", "HSE06": 0.9, "DD-r²SCAN": 0.96, "r²SCAN": 0.79}, {"member": "H_i in monoclinic ZrO₂", "note": "0 is never the stable charge. HSE06's, DD-r²SCAN's and HISS's rest on an extended curve."}, {"member": "H_i in diamond", "note": "Its own record has further notes.", "HSE06": 0.73, "HISS": 0.75}, {"member": "H_i in bulk hexagonal BN", "note": "0 is never the stable charge. Its own record has further notes.", "DD-r²SCAN": 2.45, "HISS": 2.52, "r²SCAN": 2.07}, {"member": "H_i in quartz-type GeO₂", "note": "0 is never the stable charge. Its own record has further notes. HSE06's, DD-r²SCAN's, HISS's and r²SCAN's rest on an extended curve.", "r²SCAN": 2.04}, {"member": "H_i in Hf₀.₅Zr₀.₅O₂ in hafnia's polar orthorhombic form, with Hf and Zr in alternate (001) planes", "note": "0 is never the stable charge. HSE06's, DD-r²SCAN's, HISS's and r²SCAN's rest on an extended curve.", "HSE06": 1.06, "DD-r²SCAN": 1.15, "HISS": 1.04}, {"member": "H_i in bixbyite Y₂O₃", "note": "0 is never the stable charge. HSE06's, DD-r²SCAN's, HISS's and r²SCAN's rest on an extended curve.", "HSE06": 1.32, "DD-r²SCAN": 1.36, "HISS": 1.41, "r²SCAN": 1.22}, {"member": "H_i in bixbyite Sc₂O₃", "note": "0 is never the stable charge. Its own record has further notes. HSE06's, DD-r²SCAN's, HISS's and r²SCAN's rest on an extended curve.", "HSE06": 4.29, "DD-r²SCAN": 4.6, "HISS": 4.88}, {"member": "H_i in monoclinic HfO₂", "note": "0 is never the stable charge. Its own record has further notes. HSE06's, DD-r²SCAN's, HISS's and r²SCAN's rest on an extended curve.", "HSE06": 0.88}, {"member": "H_i in cubic BN", "HSE06": 0.87, "DD-r²SCAN": 0.94, "HISS": 0.99, "r²SCAN": 0.83}, {"member": "H_i in polar orthorhombic HfO₂", "note": "0 is never the stable charge. HSE06's, DD-r²SCAN's, HISS's and r²SCAN's rest on an extended curve.", "HSE06": 1.45, "DD-r²SCAN": 1.44, "HISS": 1.44}, {"member": "H_i in zircon, ZrSiO₄", "note": "0 is never the stable charge. HSE06's and r²SCAN's rest on an extended curve.", "DD-r²SCAN": 0.94}, {"member": "H_i in rock-salt MgO", "note": "0 is never the stable charge. Its own record has further notes. HSE06's, DD-r²SCAN's, HISS's and r²SCAN's rest on an extended curve.", "HSE06": 3.24, "DD-r²SCAN": 3.78, "HISS": 3.85, "r²SCAN": 3.06}, {"member": "H_i in θ-Al₂O₃", "note": "0 is never the stable charge. HSE06's, DD-r²SCAN's, HISS's and r²SCAN's rest on an extended curve.", "HSE06": 3.5, "DD-r²SCAN": 3.68, "HISS": 3.91, "r²SCAN": 3.41}, {"member": "H_i in orthorhombic Si₂N₂O", "note": "0 is never the stable charge. Its own record has further notes. HSE06's, DD-r²SCAN's, HISS's and r²SCAN's rest on an extended curve.", "HSE06": 3.98, "DD-r²SCAN": 4.32, "HISS": 4.43, "r²SCAN": 3.68}, {"member": "H_i in hafnon, HfSiO₄", "note": "0 is never the stable charge. Its own record has further notes. HSE06's and r²SCAN's rest on an extended curve.", "HSE06": 4.03, "DD-r²SCAN": 3.11, "HISS": 3.15, "r²SCAN": 3.74}, {"member": "H_i in α-quartz SiO₂", "note": "0 is never the stable charge. Its own record has further notes. HSE06's, DD-r²SCAN's, HISS's and r²SCAN's rest on an extended curve.", "HSE06": 4.73, "DD-r²SCAN": 5.08, "HISS": 4.95, "r²SCAN": 4.4}, {"member": "H_i in α-Al₂O₃", "note": "0 is never the stable charge. Its own record has further notes. HSE06's, DD-r²SCAN's, HISS's and r²SCAN's rest on an extended curve.", "DD-r²SCAN": 4.59, "HISS": 4.65}, {"member": "H_i in fluorite CaF₂", "note": "0 is never the stable charge. Its own record has further notes. HSE06's, DD-r²SCAN's, HISS's and r²SCAN's rest on an extended curve.", "DD-r²SCAN": 7.05, "HISS": 6.81}]}, {"quantity": "the classical barrier to capturing an electron, in eV, where the level is in the gap and the curves give one under 2.5", "methods_and_checks": ["DFT, in supercells of 120 to 224 sites, with the screened hybrid HSE06, r²SCAN with 1/ε∞ of exact exchange (DD-r²SCAN), the middle-range hybrid HISS and plain r²SCAN. Each has its own band edges and its own curves, along the line between the two charges' minima. A small v is a vacancy. These missed their lab check: half of 16 in HSE06 were 0.12 to 2.3 eV where the measured activation energy is under 0.09, so a high one doesn't show that the real capture is slow."], "members": [{"member": "H_i in germanium", "note": "0 is never the stable charge. HSE06's and HISS's rest on an extended curve.", "HISS": 0.09}, {"member": "H_i in SiGe, ordered as zinc blende (the real alloy is random)", "note": "0 is never the stable charge. Its own record has further notes. HSE06's, HISS's and r²SCAN's rest on an extended curve."}, {"member": "H_i in silicon", "note": "0 is never the stable charge. HSE06's, DD-r²SCAN's, HISS's and r²SCAN's rest on an extended curve."}, {"member": "H_i in bulk 2H-MoS₂", "note": "Its own record has further notes. HSE06's is not found, as the level stops moving. DD-r²SCAN's and r²SCAN's rest on an extended curve.", "DD-r²SCAN": 0.01, "r²SCAN": 0.03}, {"member": "H_i in bulk 2H-WSe₂", "note": "HSE06's, DD-r²SCAN's, HISS's and r²SCAN's rest on an extended curve.", "HSE06": 0.01, "DD-r²SCAN": 0.01, "HISS": 0.01, "r²SCAN": 0.01}, {"member": "H_i in bulk 2H-WS₂", "note": "Its own record has further notes. HSE06's, DD-r²SCAN's, HISS's and r²SCAN's rest on an extended curve.", "HSE06": 0.04, "DD-r²SCAN": 0.01, "r²SCAN": 0.04}, {"member": "H_i in zinc-blende BAs", "note": "HSE06's, DD-r²SCAN's, HISS's and r²SCAN's rest on an extended curve."}, {"member": "H_i in zinc-blende AlAs", "note": "0 is never the stable charge. Its own record has further notes. HSE06's, HISS's and r²SCAN's rest on an extended curve."}, {"member": "H_i in zinc-blende ZnTe", "note": "0 is never the stable charge. DD-r²SCAN's and HISS's rest on an extended curve.", "HSE06": 0.0, "DD-r²SCAN": 0.01, "HISS": 0.0, "r²SCAN": 0.0}, {"member": "H_i in zinc-blende ZnSe", "note": "0 is never the stable charge. Its own record has further notes. HSE06's and DD-r²SCAN's rest on an extended curve."}, {"member": "H_i in 4H-SiC", "note": "0 is never the stable charge. Its own record has further notes. HSE06's, DD-r²SCAN's, HISS's and r²SCAN's rest on an extended curve."}, {"member": "H_i in zinc-blende ZnS", "note": "0 is never the stable charge. Its own record has further notes. HSE06's, DD-r²SCAN's, HISS's and r²SCAN's rest on an extended curve.", "DD-r²SCAN": 0.07}, {"member": "H_i in rutile TiO₂", "note": "Its own record has further notes. HSE06's, DD-r²SCAN's and HISS's rest on an extended curve.", "DD-r²SCAN": 0.09}, {"member": "H_i in hexagonal La₂O₃", "note": "0 is never the stable charge. HSE06's, DD-r²SCAN's, HISS's and r²SCAN's rest on an extended curve.", "DD-r²SCAN": 0.01, "HISS": 0.08}, {"member": "H_i in monoclinic ZrO₂", "note": "0 is never the stable charge. HSE06's, DD-r²SCAN's and HISS's rest on an extended curve.", "HSE06": 0.07, "DD-r²SCAN": 0.01, "HISS": 0.07}, {"member": "H_i in diamond", "note": "Its own record has further notes. HSE06's, DD-r²SCAN's, HISS's and r²SCAN's rest on an extended curve."}, {"member": "H_i in bulk hexagonal BN", "note": "0 is never the stable charge. Its own record has further notes. HSE06's, HISS's and r²SCAN's rest on an extended curve.", "HSE06": 0.04, "HISS": 0.01}, {"member": "H_i in quartz-type GeO₂", "note": "0 is never the stable charge. Its own record has further notes. HSE06's, DD-r²SCAN's, HISS's and r²SCAN's rest on an extended curve."}, {"member": "H_i in Hf₀.₅Zr₀.₅O₂ in hafnia's polar orthorhombic form, with Hf and Zr in alternate (001) planes", "note": "0 is never the stable charge. HSE06's, DD-r²SCAN's, HISS's and r²SCAN's rest on an extended curve.", "DD-r²SCAN": 0.03}, {"member": "H_i in bixbyite Y₂O₃", "note": "0 is never the stable charge. HSE06's, DD-r²SCAN's, HISS's and r²SCAN's rest on an extended curve."}, {"member": "H_i in bixbyite Sc₂O₃", "note": "0 is never the stable charge. Its own record has further notes. HSE06's, DD-r²SCAN's, HISS's and r²SCAN's rest on an extended curve."}, {"member": "H_i in monoclinic HfO₂", "note": "0 is never the stable charge. Its own record has further notes. HSE06's, DD-r²SCAN's and HISS's rest on an extended curve.", "HSE06": 0.09, "DD-r²SCAN": 0.03, "HISS": 0.09}, {"member": "H_i in cubic BN", "note": "HSE06's, DD-r²SCAN's and r²SCAN's rest on an extended curve."}, {"member": "H_i in polar orthorhombic HfO₂", "note": "0 is never the stable charge. HSE06's, DD-r²SCAN's, HISS's and r²SCAN's rest on an extended curve.", "DD-r²SCAN": 0.01, "HISS": 0.07}, {"member": "H_i in zircon, ZrSiO₄", "note": "0 is never the stable charge. HSE06's, DD-r²SCAN's, HISS's and r²SCAN's rest on an extended curve.", "HSE06": 0.01, "DD-r²SCAN": 0.04, "HISS": 0.0}, {"member": "H_i in rock-salt MgO", "note": "0 is never the stable charge. Its own record has further notes. HSE06's, DD-r²SCAN's, HISS's and r²SCAN's rest on an extended curve."}, {"member": "H_i in θ-Al₂O₃", "note": "0 is never the stable charge. HSE06's, DD-r²SCAN's, HISS's and r²SCAN's rest on an extended curve.", "DD-r²SCAN": 0.08}, {"member": "H_i in orthorhombic Si₂N₂O", "note": "0 is never the stable charge. Its own record has further notes. HSE06's, DD-r²SCAN's, HISS's and r²SCAN's rest on an extended curve.", "DD-r²SCAN": 0.04}, {"member": "H_i in hafnon, HfSiO₄", "note": "0 is never the stable charge. Its own record has further notes. HSE06's is 0.4 to 0.7, by where the extension begins. DD-r²SCAN's, HISS's and r²SCAN's rest on an extended curve."}, {"member": "H_i in α-quartz SiO₂", "note": "0 is never the stable charge. Its own record has further notes. HSE06's is 0.2 to 0.4, by where the extension begins. DD-r²SCAN's, HISS's and r²SCAN's rest on an extended curve."}, {"member": "H_i in α-Al₂O₃", "note": "0 is never the stable charge. Its own record has further notes. HSE06's, DD-r²SCAN's, HISS's and r²SCAN's rest on an extended curve."}, {"member": "H_i in fluorite CaF₂", "note": "0 is never the stable charge. Its own record has further notes. HSE06's, HISS's and r²SCAN's rest on an extended curve."}]}, {"quantity": "the classical barrier to capturing a hole, in eV, where the level is in the gap and the curves give one under 2.5", "methods_and_checks": ["DFT, in supercells of 120 to 224 sites, with the screened hybrid HSE06, r²SCAN with 1/ε∞ of exact exchange (DD-r²SCAN), the middle-range hybrid HISS and plain r²SCAN. Each has its own band edges and its own curves, along the line between the two charges' minima. A small v is a vacancy. These missed their lab check: half of 16 in HSE06 were 0.12 to 2.3 eV where the measured activation energy is under 0.09, so a high one doesn't show that the real capture is slow."], "members": [{"member": "H_i in germanium", "note": "0 is never the stable charge. DD-r²SCAN's rests on an extended curve."}, {"member": "H_i in SiGe, ordered as zinc blende (the real alloy is random)", "note": "0 is never the stable charge. Its own record has further notes. HISS's rests on an extended curve."}, {"member": "H_i in silicon", "note": "0 is never the stable charge. HSE06's is over 2.5."}, {"member": "H_i in bulk 2H-MoS₂", "note": "Its own record has further notes.", "HISS": 0.04, "r²SCAN": 0.01}, {"member": "H_i in bulk 2H-WSe₂", "note": "HSE06's is 0.7 to 1.4, by where the extension begins."}, {"member": "H_i in bulk 2H-WS₂", "note": "Its own record has further notes.", "r²SCAN": 0.03}, {"member": "H_i in zinc-blende BAs", "r²SCAN": 0.08}, {"member": "H_i in zinc-blende AlAs", "note": "0 is never the stable charge. Its own record has further notes.", "HSE06": 0.0, "DD-r²SCAN": 0.0, "HISS": 0.0, "r²SCAN": 0.03}, {"member": "H_i in zinc-blende ZnTe", "note": "0 is never the stable charge."}, {"member": "H_i in zinc-blende ZnSe", "note": "0 is never the stable charge. Its own record has further notes."}, {"member": "H_i in 4H-SiC", "note": "0 is never the stable charge. Its own record has further notes.", "HSE06": 0.03, "DD-r²SCAN": 0.03}, {"member": "H_i in zinc-blende ZnS", "note": "0 is never the stable charge. Its own record has further notes."}, {"member": "H_i in rutile TiO₂", "note": "Its own record has further notes."}, {"member": "H_i in hexagonal La₂O₃", "note": "0 is never the stable charge. HSE06's is over 2.5."}, {"member": "H_i in monoclinic ZrO₂", "note": "0 is never the stable charge. HSE06's is over 2.5."}, {"member": "H_i in diamond", "note": "Its own record has further notes. HSE06's is not found, as the level stops moving."}, {"member": "H_i in bulk hexagonal BN", "note": "0 is never the stable charge. Its own record has further notes.", "r²SCAN": 0.01}, {"member": "H_i in quartz-type GeO₂", "note": "0 is never the stable charge. Its own record has further notes."}, {"member": "H_i in Hf₀.₅Zr₀.₅O₂ in hafnia's polar orthorhombic form, with Hf and Zr in alternate (001) planes", "note": "0 is never the stable charge. HSE06's is over 2.5."}, {"member": "H_i in bixbyite Y₂O₃", "note": "0 is never the stable charge. HSE06's is over 2.5."}, {"member": "H_i in bixbyite Sc₂O₃", "note": "0 is never the stable charge. Its own record has further notes.", "HSE06": 0.08, "r²SCAN": 0.0}, {"member": "H_i in monoclinic HfO₂", "note": "0 is never the stable charge. Its own record has further notes. HSE06's is over 2.5."}, {"member": "H_i in cubic BN", "note": "HSE06's is over 2.5."}, {"member": "H_i in polar orthorhombic HfO₂", "note": "0 is never the stable charge. HSE06's, DD-r²SCAN's and r²SCAN's rest on an extended curve."}, {"member": "H_i in zircon, ZrSiO₄", "note": "0 is never the stable charge. HSE06's is over 2.5."}, {"member": "H_i in rock-salt MgO", "note": "0 is never the stable charge. Its own record has further notes. HSE06's is not found, as the level stops moving."}, {"member": "H_i in θ-Al₂O₃", "note": "0 is never the stable charge."}, {"member": "H_i in orthorhombic Si₂N₂O", "note": "0 is never the stable charge. Its own record has further notes.", "HSE06": 0.07, "DD-r²SCAN": 0.01, "HISS": 0.08}, {"member": "H_i in hafnon, HfSiO₄", "note": "0 is never the stable charge. Its own record has further notes."}, {"member": "H_i in α-quartz SiO₂", "note": "0 is never the stable charge. Its own record has further notes.", "HSE06": 0.04, "r²SCAN": 0.04}, {"member": "H_i in α-Al₂O₃", "note": "0 is never the stable charge. Its own record has further notes. HSE06's is not found, as the level stops moving."}, {"member": "H_i in fluorite CaF₂", "note": "0 is never the stable charge. Its own record has further notes.", "HSE06": 0.04}]}]}